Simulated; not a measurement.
{"material": "amorphous Si₄₄Al₃₃La₂₃ oxide", "family": "silicate, aluminate and oxynitride glasses", "design": {"Al": 33, "Mg": 0, "Sr": 0, "La": 23, "Y": 0, "Sc": 0, "Ta": 0, "Ti": 0, "nitrogen": 0}, "nominal_atomic_percent": {"Si": 16.18, "Al": 12.13, "La": 8.46, "O": 63.23}, "method": "A learned potential (a NEP fitted to r²SCAN) cooled 16 melts of about 398 atoms from 3640 K at 7 K/ps in LAMMPS. Anions were kept from pairing in the melts, and any percentage of N in the name is of the anions. The densities and neighbours are the potential's, at 300 K, over the 16 that stayed amorphous. The mean coordination counts the anions around a cation, which lie within 2.4 Å of Al, 3.2 Å of La and 2.1 Å of Si. The neighbours are counted in the same way. The rest are means over small cells, which the potential quenched faster. r²SCAN in the DFT code relaxed the atoms without spin, in a cell whose volume the potential had set, and HSE06 was run on the result. A gap lies between a cell's highest filled and lowest empty levels at Γ, so tail and defect states count. The formation energy is from the elements' crystals and O₂ and N₂ molecules, with no correction. The quench is many orders of magnitude faster than any real melt's, and the glass has no hydrogen or pores, so a deposited film may be denser or lighter. This composition may crystallise or unmix when it is really melted.", "check_against_measurements": {"summary": "This method's density was compared with 56 measurements on bulk silicate, aluminate and oxynitride glasses, of which 23 were new after the potential's last refit. It was 4% low on average and 11% low at worst, in the only glass with Ta, and a change between two glasses was off by 3.7% (root mean square). Only one glass had Ti, and every one with nitrogen also had Mg, Sr, Sc, Y or La. The number density is the same quantity over the known mean mass, so it has the same errors. No deposited film was compared, and nor was any gap, formation energy or coordination number.", "properties": {"density": {"bar": "met", "least_change_taken_as_resolved": "8%"}, "number density": {"bar": "met", "least_change_taken_as_resolved": "8%"}}}, "density_g_per_cm3": {"mean": 3.476, "standard_error": 0.015}, "atoms_per_nm3": {"mean": 70.537, "standard_error": 0.298}, "mean_coordination": {"mean": 4.772, "standard_error": 0.013}, "formation_energy_ev_per_atom": {"mean": -3.184, "standard_error": 0.008}, "r2scan_gap_ev": {"mean": 4.261, "standard_error": 0.134}, "hse06_gap_ev": {"mean": 5.626, "standard_error": 0.069}, "each_glass_density_g_per_cm3": [3.52, 3.279, 3.498, 3.407, 3.505, 3.511, 3.511, 3.461, 3.489, 3.513, 3.491, 3.478, 3.456, 3.471, 3.498, 3.529], "neighbours": {"Al": {"O": {"number": 4.12, "distance_angstrom": 1.782}}, "La": {"O": {"number": 7.18, "distance_angstrom": 2.592}}, "Si": {"O": {"number": 4.003, "distance_angstrom": 1.632}}}, "small_cells": {"asked": 6, "relaxed": 6, "with_hse06": 6, "whose_relaxation_ended_early": 0, "with_crystalline_order": 0}, "run_times": ["a learned potential's quench at 7 K/ps in LAMMPS, 4 melts to a run, 4 runs (397 to 400 atoms): 3,395 to 3,761 s each on 4 vCPUs (AMD EPYC).", "a learned potential's quench of 6 small cells in LAMMPS (79 atoms): 208 s on 4 vCPUs (AMD EPYC).", "r²SCAN relaxation, 6 runs (76 to 79 atoms): 26 to 82 s each on 16 vCPUs (AMD EPYC, Intel Xeon).", "r²SCAN single point, 6 runs (76 to 79 atoms): 7 to 16 s each on 16 vCPUs (AMD EPYC, Intel Xeon).", "HSE06 single point, 6 runs (76 to 79 atoms): 17 to 31 s each on 16 vCPUs (AMD EPYC, Intel Xeon)."]}